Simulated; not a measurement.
{"material": "amorphous Zr₈₄Hf₁₀La₆ oxynitride with 8% N", "nominal_atomic_percent": {"Hf": 3.46, "La": 2.07, "N": 5.24, "O": 60.21, "Zr": 29.02}, "how_its_cells_were_made": "The learned potential PET-MAD-S 1.6 cooled 6 melts of about 100 atoms (starting temperature 3500 to 4200 K) at 81 to 760 K/ps, with its pressure corrected to DFT's, to 45% of their starting temperature, and then to 300 K in a few ps. VASP, in r²SCAN+rVV10 without spin, then relaxed each glass's atoms and volume at 0 K. Springs kept the hot anions from pairing. So fast a quench leaves more disorder than a real glass has, and the composition may really crystallise or unmix.", "cell": "Number 3 of 6. One cell's values scatter about the glass's.", "atoms_in_the_cell": {"Hf": 4, "La": 2, "N": 6, "O": 60, "Zr": 29}, "structure": {"method": "A learned potential's quench, last relaxed in r²SCAN+rVV10 by our DFT code.", "cubic_cell_side_angstrom": 10.93, "positions_angstrom": {"Hf": [[3.94, 7.47, 7.15], [0.8, 5.93, 6.11], [8.93, 10.21, 4.46], [7.06, 2.64, 10.92]], "La": [[5.2, 5.7, 10.4], [5.98, 9.89, 9.15]], "N": [[10.65, 1.56, 7.54], [8.55, 4.04, 1.39], [6.98, 3.16, 3.75], [8.66, 3.65, 6.92], [4.87, 1.02, 3.88], [3.19, 3.25, 1.02]], "O": [[4.13, 10.33, 0.14], [5.38, 1.53, 1.18], [10.24, 6.11, 7.75], [3.77, 8.81, 8.76], [0.55, 2.83, 9.76], [5.83, 8.42, 7.16], [9.78, 10.78, 10.01], [4.72, 7.21, 5.06], [3.06, 6.88, 3.08], [2.75, 1.02, 9.42], [8.81, 2.63, 9.63], [0.4, 5.58, 9.97], [1.32, 0.19, 0.43], [1.04, 1.99, 4.72], [1.44, 8.29, 10.55], [2.98, 6.02, 0.15], [0.27, 6.71, 1.97], [5.95, 4.02, 0.94], [3.3, 2.6, 6.57], [1.54, 7.5, 7.44], [8.72, 6.69, 2.06], [1.51, 4.98, 4.23], [2.96, 3.77, 8.89], [7.02, 10.09, 5.31], [5.01, 4.99, 3.0], [6.11, 2.37, 6.53], [6.42, 1.23, 9.61], [10.65, 1.44, 2.08], [2.42, 1.28, 2.57], [6.92, 7.63, 9.7], [2.35, 9.15, 2.1], [4.71, 5.91, 8.2], [6.98, 9.74, 0.61], [10.3, 10.07, 5.97], [2.9, 5.76, 6.32], [0.87, 7.78, 4.92], [3.28, 3.27, 3.94], [6.1, 3.67, 8.97], [10.28, 9.58, 3.06], [9.55, 7.43, 10.55], [7.17, 6.06, 4.21], [2.01, 10.33, 4.31], [9.37, 8.5, 8.19], [0.51, 4.15, 1.28], [6.34, 6.77, 1.19], [7.85, 0.22, 7.68], [7.57, 0.31, 3.07], [10.01, 5.84, 5.01], [8.35, 1.44, 0.92], [3.29, 9.0, 5.93], [8.63, 5.21, 9.64], [10.16, 3.46, 3.78], [8.53, 8.23, 4.5], [8.88, 1.34, 4.9], [2.19, 0.4, 6.7], [0.84, 9.71, 8.38], [5.24, 4.65, 5.77], [5.25, 9.13, 3.15], [0.63, 3.97, 6.98], [7.4, 6.39, 6.66]], "Zr": [[6.63, 7.94, 5.37], [7.22, 4.54, 5.53], [1.97, 4.25, 10.64], [1.35, 9.45, 6.28], [2.02, 7.29, 1.36], [3.21, 1.27, 0.57], [10.15, 7.27, 3.73], [10.25, 2.64, 5.79], [3.47, 8.7, 3.9], [9.9, 5.47, 0.7], [5.91, 10.66, 2.05], [2.95, 1.31, 4.92], [7.06, 5.25, 2.38], [4.56, 3.93, 7.55], [6.57, 1.2, 4.89], [4.83, 3.01, 2.63], [10.24, 1.46, 10.92], [1.21, 3.3, 3.06], [7.83, 7.96, 0.59], [8.27, 6.79, 8.37], [2.44, 9.89, 9.79], [7.46, 2.16, 8.03], [3.61, 5.36, 4.43], [10.06, 4.07, 8.56], [1.0, 10.7, 2.48], [0.18, 7.63, 9.04], [8.75, 2.4, 2.77], [9.78, 10.64, 7.99], [1.78, 2.09, 7.93]]}}, "density": {"method": "The volume that VASP's r²SCAN+rVV10 gave after the learned potential's quench.", "known_error": "It was 4% from the measured density (root mean square) in 45 oxide glasses and dense films.", "g_per_cm3": 5.95}, "thermal_conductivity": {"method": "Calculated by the harmonic theory of Allen and Feldman, in r²SCAN+rVV10 without spin, by our plane-wave PAW DFT code. That relaxed the cell's atoms again at its volume, to 0.003 eV/Å, and found its force constants by perturbation theory, at 500 eV and Γ. They were interpolated to 4×4×4 wavevectors, with the long-ranged forces of the Born charges. A mode's diffusivity sums its couplings to the others by the heat flux, and we gave that sum's delta function a Gaussian's standard deviation of 1.1 meV, which is four spacings of the lower half of the modes. The modes have Bose–Einstein statistics, and the structure is frozen at every temperature. Anharmonicity, the long free paths of sound waves, any electrons' heat and a film's interfaces are left out.", "known_error": "It usually reads low, and it failed its check on films. For about 55 bulk oxide glasses at room temperature, it gave a median 0.8 of the measured value, and 0.65 to 1.1 for eight in ten. About a quarter of those were measured as diffusivities, which we multiplied by our own heat capacities. For 19 oxide and nitride films the median was 0.8 too, but that range was 0.5 to 1.6, and it predicted the changes between one laboratory's films no better than assuming none. In–Zn and In–Ga–Zn oxides read 0.45 to 0.75, and no oxide of Hf or Zr could be checked. Other temperatures are nearly unchecked, and the cold values can be much lower still, as Si₃N₄'s was at 100 K.", "at_300_k_w_per_m_k": 0.931, "along_x_y_and_z_at_300_k_w_per_m_k": [0.86, 0.958, 0.975], "by_temperature_w_per_m_k": {"100 K": 0.454, "150 K": 0.641, "200 K": 0.774, "250 K": 0.867, "300 K": 0.931, "400 K": 1.01, "500 K": 1.05, "600 K": 1.08}}, "dielectric_response": {"method": "Perturbation theory in r²SCAN+rVV10 by our DFT code, on a shifted 2×2×2 mesh, with the ions' part from the harmonic modes at Γ. One soft mode can dominate that part in a cell.", "known_error": "These weren't themselves checked against measurements. In 356 oxide cells both constants were a median 2% above those of a method in VASP, whose static constant erred by about 25% against measured oxides. That one was 1.6 to 1.8 times too high for five of nine films with much La or Zr, and only 0.4 to 0.6 of the four highest measured constants, those of Nb₂O₅, SrTa₂O₆, LaLuO₃ and a bismuth borate.", "electronic_dielectric_constant": 4.93, "static_dielectric_constant": 26.3, "mean_born_charges_e": {"Hf": 5.15, "La": 4.48, "N": -3.26, "O": -2.62, "Zr": 5.08}}, "notes_on_the_results": {"remarks": ["3 of the 6 melts showed Bragg peaks at first, and ended amorphous only when cooled again, faster."]}, "run_times": ["r²SCAN+rVV10 relaxation, perturbation theory with a field and Allen–Feldman sums in our DFT code (101 atoms): 660 s on 16 vCPUs (AMD EPYC)."]}